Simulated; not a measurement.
{"formula": "Y2Co2NiB6", "space_group": "Cmmm", "property": "electric field gradients and quadrupole couplings", "method": {"name": "r²SCAN", "program": "our DFT code", "known_error": "In our tests on 74 crystals, 83 quadrupole couplings of various elements lay typically 10% from the measured ones, and within 25% four times in five, though small ones can be far off."}, "notes": ["The gradients are for atoms at rest. Vzz is the tensor's principal value of largest size. A coupling is the size of eQVzz/h, for the isotope's tabulated quadrupole moment Q (Stone, IAEA, INDC(NDS)-0833, 2021). A site's number counts its element's sites in the structure's order.", "The gradient at Ni is less sure than the known error says. In our repeats of gradients over 0.3 × 10²¹ V/m² that passed our other checks, our DFT code's and VASP's sizes differed by over a quarter at 17 of 48 sites of Ni and 12 of 44 of Ir, against 4% of all others.", "The remaining notes are on the crystal's structure and ground state.", "r²SCAN puts the magnetic metals Cr, Fe and Co too low in energy beside many of their compounds, so one that has been made can seem unstable, most of all where that element is among its competing phases."], "caution": "Some of these results are doubtful; see the notes after them.", "values": {"sites": {"Y": {"Vzz_1e21_V_per_m2": 5.47, "asymmetry": 0.71}, "Co": {"Vzz_1e21_V_per_m2": 1.35, "asymmetry": 0.43, "isotope": "59Co", "quadrupole_coupling_size_MHz": 13.7, "highest_NQR_line_MHz": 2.87}, "Ni": {"Vzz_1e21_V_per_m2": 2.96, "asymmetry": 0.87, "isotope": "61Ni", "quadrupole_coupling_size_MHz": 11.6, "highest_NQR_line_MHz": 6.48}, "B1": {"Vzz_1e21_V_per_m2": -0.69, "asymmetry": 0.64, "Vzz_axis": "along a (towards a neighbouring B)", "isotope": "11B", "quadrupole_coupling_size_MHz": 0.677, "highest_NQR_line_MHz": 0.361}, "B2": {"Vzz_1e21_V_per_m2": -0.57, "asymmetry": 0.47, "Vzz_axis": "at 22° to its shortest bond (to B)", "isotope": "11B", "quadrupole_coupling_size_MHz": 0.558, "highest_NQR_line_MHz": 0.289}}}, "structure": {"cell": {"a": 7.673, "b": 8.591, "c": 3.462}, "sites": [["Y", "4i", 0, 0.2218, 0], ["Co", "4g", 0.2779, 0, 0], ["Ni", "2c", 0.5, 0, 0.5], ["B", "4h", 0.113, 0, 0.5], ["B", "8q", 0.2327, 0.353, 0.5]], "relaxed_in": "r²SCAN", "starting_structure": "a calculated one, made by putting other elements into a structure from the Materials Project or the Crystallography Open Database and relaxing it with the learned potential PET-OMat"}, "ground_state": {"method": "r²SCAN", "program": "our DFT code", "energy_above_hull_meV_per_atom": 25, "magnetic_order": "none"}, "notes_on_the_results": {"notes": ["By Löwdin's projections, B1's p orbital along the axis of Vzz holds 0.91 electrons, and the two across it 0.88 each on average; B2's p orbital along the axis of Vzz holds 0.86 electrons, and the two across it 0.90 each on average. These counts move charge from anions to cations, so they compare only between sites with like neighbours, and to about 0.03 electron. In our tests an imbalance of under 0.2 electron followed the gradient poorly.", "At Y, Co and Ni, a coarser mesh of k-points may change the gradient by up to a quarter, or by 0.04 × 10²¹ V/m² where it is small.", "Where the asymmetry is near 1, Vzz's sign and axis say little."]}, "run_times": {"this_property": ["Our DFT code, r²SCAN single point with electric field gradients (11 atoms, 1,620 k-points): 9 s on 16 vCPUs (AMD EPYC).", "Our DFT code, r²SCAN single point with electric field gradients (11 atoms, 784 k-points): 35 s on 4 vCPUs (Intel Xeon).", "Our DFT code, r²SCAN single point (11 atoms, 784 k-points): 32 s on 4 vCPUs (AMD EPYC).", "Together these used 6.9 vCPU-minutes."]}}